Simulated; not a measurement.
{"formula": "AgPd2(PO4)2", "space_group": "Fddd", "property": "magnetic moments under pressure", "method": {"name": "r²SCAN, from cells of slightly less and more volume with the shape and atoms relaxed, at 0 K", "program": "dft", "known_error": "In our tests of r²SCAN on three strongly magnetic metals, the net moment's fall with pressure was within 12% of the measured one in two of them, but three times too small in YFe₂, and in 29 crystals whose d ln m/d ln V was 1 or more, another meta-GGA found no magnetic order in half, and typically differed by a factor of two in the rest."}, "notes": ["The remaining notes are on the crystal's structure and ground state.", "Without a U, r²SCAN can turn an insulating oxide or halide with moments into a metal.", "r²SCAN can give a metal moments that are too large, or that the real one lacks, and can choose the wrong order."], "values": {"log_moment_slope_with_log_volume": -0.01, "hydrostatic_bulk_modulus_GPa": 87.8}, "structure": {"origin_choice": 2, "cell": {"a": 6.929, "b": 11.041, "c": 16.104}, "sites": [["Ag", "8a", 0.125, 0.125, 0.125], ["Pd", "16d", 0.5, 0.5, 0.5], ["P", "16g", 0.125, 0.125, 0.3321], ["O", "32h", 0.0558, 0.3714, 0.2229], ["O", "32h", 0.1238, 0.0089, 0.3869]], "relaxed_in": "r²SCAN", "starting_structure": "a guess, made by putting other elements into another crystal's structure, and relaxing or resizing it with learned potentials"}, "ground_state": {"method": "r²SCAN", "program": "dft", "energy_above_hull_meV_per_atom": 0, "magnetic_order": "ferromagnetic"}, "notes_on_the_results": {"notes": ["With 2% less and more volume (steps of 0.02 in ln V), and the shape and atoms relaxed, in the same magnetic order, the pressure changes by +1.84 and −1.67 GPa, which is a bulk modulus of 87.8 GPa. Each 1% of volume changes a by 0.31%, b by 0.54% and c by 0.15%.", "The integral of the spin density's size, which is 0.08 μB per atom, changes by +0.01% when squeezed and by −0.03% when stretched, so d ln m/d ln V is −0.01. The net moment doesn't change.", "The remaining notes are on the crystal's structure and ground state.", "The ground state's Fermi level lies about 0.3 eV below a gap of about 0.8 eV, with 2 holes between them for every 26 atoms."]}, "run_times": {"this_property": ["r²SCAN relaxation in a fixed cell, 8 runs (26 atoms, 300 k-points, spin-polarised): from 47 s (1 step) to 1.9 min (5 steps) on 16 vCPUs (AMD EPYC), summing to 9.9 min."]}}